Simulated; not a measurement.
{"formula": "Zr5Rh6In", "space_group": "Immm", "property": "Bader charges", "method": {"name": "r²SCAN, with Bader's analysis of the density", "program": "our DFT code", "known_error": "In our tests on over 100 crystals, our DFT code's and VASP's mean charges of an element differed by 0.01 e in the median, and by about 0.3 e at most, in perchlorates, where our DFT code's match a calculation with all the electrons."}, "notes": ["A Bader charge is not an oxidation state: in a salt it's usually smaller, and in an alloy it also counts how the atoms share the space.", "Our own script averages the atoms' charges, and gives any maximum of the density on a bond between two like atoms of a non-metal or metalloid to those atoms.", "Electrons between the atoms, as in an electride, count as an atom's unless the density has a maximum there."], "structure": {"cell": {"a": 4.698, "b": 6.276, "c": 14.261}, "sites": [["Zr", "2a", 0, 0, 0], ["Zr", "4i", 0, 0, 0.3402], ["Zr", "4j", 0.5, 0, 0.1653], ["Rh", "4h", 0, 0.2625, 0.5], ["Rh", "8l", 0, 0.2477, 0.1753], ["In", "2d", 0.5, 0, 0.5]], "relaxed_in": "r²SCAN", "starting_structure": "a calculated one from the Alexandria database"}, "values": {"mean_charges_e": {"Zr": 1.63, "Rh": -1.4, "In": 0.25}, "mean_basin_volumes_Å3": {"Zr": 13.2, "Rh": 21.0, "In": 17.9}}, "ground_state": {"method": "r²SCAN", "program": "our DFT code", "energy_above_hull_meV_per_atom": 59, "magnetic_order": "none"}, "notes_on_the_results": {"notes": ["The remaining notes are on the crystal's structure and ground state.", "The crystal's relaxation began in space group C2/m with 12 atoms in the primitive cell, and ended within 0.03 Å of the higher symmetry of space group Immm."]}, "run_times": {"this_property": ["Our DFT code, r²SCAN single point with Bader charges (12 atoms, 480 k-points): 24 s on 16 vCPUs (AMD EPYC)."]}}